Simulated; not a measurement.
{"formula": "Sr2MoO4", "space_group": "Pbca", "property": "band gap and magnetic moments under pressure", "method": {"name": "r²SCAN+U (U = 2.7 eV on Mo), from cells of slightly less and more volume with the shape and atoms relaxed, at 0 K", "program": "dft", "known_error": "In our tests of r²SCAN on nine mostly stiff crystals without moments, the gap's dE/d ln V was on average 1.0 eV from the measured one and its dE/dP 7 meV per GPa, though a soft crystal's error per GPa can be many times that, and those tests say nothing of a magnet's slopes."}, "notes": ["The remaining notes are on the crystal's structure and ground state.", "The crystal's structure is within 0.1 Å of space group Cmce.", "The gap in r²SCAN+U may be too narrow, but a U on Mo or W can also open a gap in a crystal that is really a metal.", "r²SCAN+U can choose the wrong magnetic order, or give one to a crystal that really has none."], "caution": "The crystal's structure or ground state is in some doubt; see the notes after the results.", "values": {"gap_slope_with_pressure_meV_per_GPa": -23.8, "gap_slope_with_log_volume_eV": 3.17, "least_direct_gap_slope_with_log_volume_eV": 2.24, "log_moment_slope_with_log_volume": 0.47, "hydrostatic_bulk_modulus_GPa": 133}, "structure": {"cell": {"a": 5.646, "b": 12.471, "c": 5.756}, "sites": [["Sr", "8c", -0.0004, 0.1442, 0.4887], ["Mo", "4a", 0, 0, 0], ["O", "8c", -0.0011, 0.6621, 0.4638], ["O", "8c", 0.2452, 0.5112, 0.7448]], "relaxed_in": "r²SCAN+U (U = 2.7 eV on Mo)", "starting_structure": "a calculated one from the Alexandria database"}, "ground_state": {"method": "r²SCAN+U", "program": "dft", "energy_above_hull_meV_per_atom": 0, "band_gap_eV": 1.15, "magnetic_order": "antiferromagnetic"}, "notes_on_the_results": {"notes": ["With 2% less and more volume (steps of 0.02 in ln V), and the shape and atoms relaxed, in the same magnetic order, the pressure changes by +2.79 and −2.53 GPa, which is a bulk modulus of 133 GPa. Each 1% of volume changes a by 0.36%, b by 0.31% and c by 0.32%.", "The r²SCAN+U gap changes by −65 meV when squeezed and by +62 meV when stretched, so dE/d ln V is 3.17 eV and dE/dP is −23.8 meV per GPa.", "The least direct gap changes by −46 meV when squeezed and by +44 meV when stretched, so its dE/d ln V is 2.24 eV and its dE/dP is −16.9 meV per GPa.", "The integral of the spin density's size, which is 0.27 μB per atom, changes by −0.94% when squeezed and by +0.92% when stretched, so d ln m/d ln V is 0.47.", "The remaining notes are on the crystal's structure and ground state.", "Against the structure on which the magnetic orders were first compared, the lowest one's relaxation strains the crystal by up to 1.9% and shifts atoms by up to 0.06 Å."]}, "run_times": {"this_property": ["r²SCAN+U relaxation in a fixed cell, 6 runs (28 atoms, 100 k-points, spin-polarised): from 43 s (1 step) to 2.3 min (7 steps) on 16 vCPUs (AMD EPYC), summing to 10 min.", "r²SCAN+U single point with band energies, 3 runs (28 atoms, 100 k-points, bands at 36 k-points, spin-polarised): 41 to 49 s each on 16 vCPUs (AMD EPYC), summing to 2.2 min.", "Together these used 3.2 vCPU-hours."]}}